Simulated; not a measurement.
{"pair": "Be–Cu", "atomic_numbers": [4, 29], "series": ["Short-range repulsion between Be and another atom", "Short-range repulsion between Cu and another atom"], "about": "The energy of two neutral atoms as they're pushed together, over that of the separate atoms in the same method. It sets how an ion scatters and slows in plasma etching, sputtering and implantation. Each value is that of the lowest electronic state found with the nuclei at rest. A real collision can be too fast to stay in that state, and can eject electrons, and in a solid the neighbours change the last few eV.", "method": "All-electron calculations in PySCF, spin-unrestricted, with scalar relativity (spin-free X2C), Gaussian nuclei, density fitting and no spin–orbit coupling. The basis is Dyall's uncontracted all-electron triple-zeta one, to which we added even-tempered diffuse functions, and d and f functions in its gaps. It has no counterpoise correction. Of the functionals, r²SCAN is the main one, and only ωB97M-V has a term for dispersion.", "search": "At each distance r²SCAN searched the spins and the numbers of filled σ, π, δ and φ orbitals, in the like double-zeta basis, with real orbitals and the symmetry C2v. It moved one electron at a time, tried the neighbouring distances' configurations and orbitals, and tried opposite spins on the two atoms. The other methods ranked up to twelve of its configurations within 2 eV of its lowest, in that basis. Its own lowest few and each of theirs were then run in the triple-zeta basis, where each method gives its lowest. They all start from r²SCAN's orbitals, so they can miss a state that it puts higher or lacks, as where Hartree–Fock would part the two spins further, or slide into another of the same symmetry. No solution's stability was tested, so one may be a saddle point, and too high. For each free atom, up to eight within 2 eV were run in every method. A d-block atom was also run from every high-spin filling of its s and d orbitals, and of their hybrids. Under about 100 eV, Hartree–Fock then made a like search of its own for the pair, and gives the lower of its two results. MP2 and CCSD(T) weren't run on that search's states.", "correlated_methods": "CCSD(T) is unrestricted MP2 in the triple-zeta basis, plus the difference between CCSD(T) and MP2 in the double-zeta one, without its highest empty orbitals. For the pair it's the lowest over the configurations that are lowest in r²SCAN, ωB97M-V or MP2. A run with an amplitude over 0.6 has broken down, and isn't counted, for the pair or for an atom. CCSD(T) also needs the same Hartree–Fock determinant in both bases. So under 100 eV it isn't given where a jump in the difference between their MP2 correlation energies suggests otherwise, as at about 0.2% of points. MP2 and CCSD(T) correlate all 33 electrons.", "formulas": "ZBL, Kr–C and Molière aren't calculations of this pair. They're the general screened Coulomb formulas that simulators of sputtering and implantation use, with the last two on Firsov's screening length, as in SDTrimSP's manual (Mutzke et al., report IPP 2019-02).", "numerical_checks": "A sample of 89 pairs was searched again, about twice as widely. Atoms with open d shells are the hardest to search, and there is one such atom in 39 of those pairs, and two in 14. Of the sample's 1845 distances, the second search was over 0.05 eV lower at 5 (at worst by 0.08 eV, for Mg–La at 2.2 Å, or 4% of its energy of 2.11 eV), and the first at 4 (at worst by 0.12 eV, for Br–Zr at 2 Å, or 7.1% of its energy of -1.67 eV). At 24 test geometries of 12 pairs, a much finer grid, exact integrals on the same density, and dropping fewer nearly dependent functions each moved r²SCAN's repulsion by at most 0.004 eV, and at most 0.7%.", "lab_check": "This sort of pair hasn't been checked against measurements, which we have only for pairs of noble gases. Pairs of noble gases missed our check against 26 curves of 14 pairs, which were fitted to the scattering of fast beams between 1954 and 1974, and mostly come from one review (Leonas, Sov. Phys. Usp. 15, 266 (1973)). At the middles of those curves, from 0.4 to 78 eV, r²SCAN's closest approach is off by a mean 5.4% (the mark was 5%, the signed mean is +3.7% and the worst 13%), CCSD(T)'s by 5.4% and the ZBL formula's by 9.7%. In its changes between pairs, of a mean 0.61 Å, r²SCAN is off by 21% (the mark was a third), with the right sign in 219 of the 222 over 0.1 Å.", "free_atoms_in_r²SCAN": {"Be": {"spin": 0, "highest_filled_level_eV": -5.75}, "Cu": {"spin": 1, "highest_filled_level_eV": -4.91}}, "energies_eV": [{"distance_Å": 0.1, "r²SCAN": 8265.8, "LDA": 8263.4, "PBE0": 8265.6, "ωB97M-V": 8267.2, "Hartree–Fock": 8265.3, "MP2": 8267.2, "CCSD(T)": 8266.1, "ZBL": 8298.9, "Kr–C": 8459.0, "Molière": 8076.7}, {"distance_Å": 0.125, "r²SCAN": 5763.9, "LDA": 5760.9, "PBE0": 5763.6, "ωB97M-V": 5765.3, "Hartree–Fock": 5763.6, "MP2": 5765.7, "CCSD(T)": 5764.4, "ZBL": 5781.2, "Kr–C": 5893.5, "Molière": 5638.1}, {"distance_Å": 0.15, "r²SCAN": 4199.8, "LDA": 4196.9, "PBE0": 4199.7, "ωB97M-V": 4201.2, "Hartree–Fock": 4199.4, "MP2": 4201.8, "CCSD(T)": 4200.4, "ZBL": 4226.8, "Kr–C": 4316.1, "Molière": 4135.0}, {"distance_Å": 0.2, "r²SCAN": 2401.8, "LDA": 2399.8, "PBE0": 2401.8, "ωB97M-V": 2402.9, "Hartree–Fock": 2400.1, "MP2": 2403.3, "CCSD(T)": 2401.8, "ZBL": 2480.5, "Kr–C": 2553.8, "Molière": 2456.9}, {"distance_Å": 0.25, "r²SCAN": 1471.7, "LDA": 1470.2, "PBE0": 1471.8, "ωB97M-V": 1472.5, "Hartree–Fock": 1469.3, "MP2": 1472.9, "CCSD(T)": 1471.3, "ZBL": 1578.2, "Kr–C": 1645.7, "Molière": 1598.4}, {"distance_Å": 0.3, "r²SCAN": 956.5, "LDA": 955.1, "PBE0": 956.7, "ωB97M-V": 957.4, "Hartree–Fock": 954.0, "MP2": 957.7, "CCSD(T)": 956.1, "ZBL": 1059.4, "Kr–C": 1121.0, "Molière": 1106.7}, {"distance_Å": 0.35, "r²SCAN": 655.0, "LDA": 653.6, "PBE0": 655.2, "ωB97M-V": 656.0, "Hartree–Fock": 652.9, "MP2": 656.4, "CCSD(T)": 655.0, "ZBL": 739.7, "Kr–C": 793.8, "Molière": 801.6}, {"distance_Å": 0.4, "r²SCAN": 468.1, "LDA": 466.6, "PBE0": 468.4, "ωB97M-V": 469.3, "Hartree–Fock": 466.7, "MP2": 469.9, "CCSD(T)": 468.7, "ZBL": 532.5, "Kr–C": 578.7, "Molière": 600.5}, {"distance_Å": 0.45, "r²SCAN": 344.2, "LDA": 342.7, "PBE0": 344.7, "ωB97M-V": 345.6, "Hartree–Fock": 343.9, "MP2": 346.4, "CCSD(T)": 345.3, "ZBL": 392.9, "Kr–C": 431.5, "Molière": 461.4}, {"distance_Å": 0.5, "r²SCAN": 256.6, "LDA": 255.0, "PBE0": 257.2, "ωB97M-V": 258.0, "Hartree–Fock": 257.1, "MP2": 258.8, "CCSD(T)": 258.0, "ZBL": 296.0, "Kr–C": 327.8, "Molière": 361.5}, {"distance_Å": 0.6, "r²SCAN": 144.2, "LDA": 142.4, "PBE0": 144.7, "ωB97M-V": 145.1, "Hartree–Fock": 145.4, "MP2": 145.6, "CCSD(T)": 145.4, "ZBL": 176.3, "Kr–C": 197.7, "Molière": 231.5}, {"distance_Å": 0.7, "r²SCAN": 81.84, "LDA": 80.3, "PBE0": 82.28, "ωB97M-V": 82.57, "Hartree–Fock": 83.76, "MP2": 82.97, "CCSD(T)": 82.76, "ZBL": 110.5, "Kr–C": 125.0, "Molière": 154.1}, {"distance_Å": 0.8, "r²SCAN": 47.65, "LDA": 46.42, "PBE0": 48.09, "ωB97M-V": 48.32, "Hartree–Fock": 49.35, "MP2": 48.67, "CCSD(T)": 48.43, "ZBL": 71.96, "Kr–C": 81.9, "Molière": 105.2}, {"distance_Å": 0.9, "r²SCAN": 28.71, "LDA": 27.75, "PBE0": 29.15, "ωB97M-V": 29.39, "Hartree–Fock": 30.36, "MP2": 29.48, "CCSD(T)": 29.37, "ZBL": 48.25, "Kr–C": 55.27, "Molière": 73.19}, {"distance_Å": 1.0, "r²SCAN": 17.68, "LDA": 16.87, "PBE0": 18.16, "ωB97M-V": 18.38, "Hartree–Fock": 19.54, "MP2": 18.38, "CCSD(T)": 18.38, "ZBL": 33.11, "Kr–C": 38.18, "Molière": 51.61}, {"distance_Å": 1.1, "r²SCAN": 10.92, "LDA": 10.23, "PBE0": 11.46, "ωB97M-V": 11.67, "Hartree–Fock": 13.04, "MP2": 11.57, "CCSD(T)": 11.68, "ZBL": 23.17, "Kr–C": 26.88, "Molière": 36.78}, {"distance_Å": 1.2, "r²SCAN": 6.546, "LDA": 5.935, "PBE0": 7.124, "ωB97M-V": 7.339, "Hartree–Fock": 8.873, "MP2": 7.122, "CCSD(T)": 7.343, "ZBL": 16.48, "Kr–C": 19.22, "Molière": 26.44}, {"distance_Å": 1.3, "r²SCAN": 3.598, "LDA": 3.047, "PBE0": 4.197, "ωB97M-V": 4.42, "Hartree–Fock": 6.065, "MP2": 4.109, "CCSD(T)": 4.421, "ZBL": 11.88, "Kr–C": 13.91, "Molière": 19.14}, {"distance_Å": 1.4, "r²SCAN": 1.581, "LDA": 1.082, "PBE0": 2.186, "ωB97M-V": 2.416, "Hartree–Fock": 4.105, "MP2": 2.038, "CCSD(T)": 2.414, "ZBL": 8.683, "Kr–C": 10.18, "Molière": 13.94}, {"distance_Å": 1.5, "r²SCAN": 0.209, "LDA": -0.243, "PBE0": 0.806, "ωB97M-V": 1.041, "Hartree–Fock": 2.712, "MP2": 0.629, "CCSD(T)": 1.04, "ZBL": 6.417, "Kr–C": 7.506, "Molière": 10.21}, {"distance_Å": 1.6, "r²SCAN": -0.706, "LDA": -1.112, "PBE0": -0.125, "ωB97M-V": 0.112, "Hartree–Fock": 1.72, "MP2": -0.302, "CCSD(T)": 0.116, "ZBL": 4.794, "Kr–C": 5.575, "Molière": 7.505}, {"distance_Å": 1.8, "r²SCAN": -1.638, "LDA": -1.963, "PBE0": -1.108, "ωB97M-V": -0.871, "Hartree–Fock": 0.53, "MP2": -1.221, "CCSD(T)": -0.845, "ZBL": 2.755, "Kr–C": 3.127, "Molière": 4.105}], "closest_approach": {"about": "The turning point of a head-on collision with that energy in the centre-of-mass frame, by interpolating each method's energies.", "values": [{"energy_eV": 1, "distance_Å": {"r²SCAN": 1.438, "LDA": 1.405, "PBE0": 1.483, "ωB97M-V": 1.504, "Hartree–Fock": 1.699, "MP2": 1.469, "CCSD(T)": 1.504, "ZBL": 2.202, "Kr–C": 2.211, "Molière": 2.284}, "formulas'_errors_in_%_of_r²SCAN's_distance": {"ZBL": 53.2, "Kr–C": 53.8, "Molière": 58.8}, "of_the_methods_but_Hartree–Fock": {"spread_in_%_of_r²SCAN's_distance": 6.9, "against_ZBL": "all stop the atoms closer together"}}, {"energy_eV": 3, "distance_Å": {"r²SCAN": 1.326, "LDA": 1.302, "PBE0": 1.355, "ωB97M-V": 1.367, "Hartree–Fock": 1.476, "MP2": 1.349, "CCSD(T)": 1.367, "ZBL": 1.768, "Kr–C": 1.815, "Molière": 1.906}, "formulas'_errors_in_%_of_r²SCAN's_distance": {"ZBL": 33.4, "Kr–C": 36.9, "Molière": 43.7}, "of_the_methods_but_Hartree–Fock": {"spread_in_%_of_r²SCAN's_distance": 4.9, "against_ZBL": "all stop the atoms closer together"}}, {"energy_eV": 10, "distance_Å": {"r²SCAN": 1.118, "LDA": 1.104, "PBE0": 1.129, "ωB97M-V": 1.134, "Hartree–Fock": 1.169, "MP2": 1.131, "CCSD(T)": 1.134, "ZBL": 1.355, "Kr–C": 1.406, "Molière": 1.507}, "formulas'_errors_in_%_of_r²SCAN's_distance": {"ZBL": 21.2, "Kr–C": 25.7, "Molière": 34.8}, "of_the_methods_but_Hartree–Fock": {"spread_in_%_of_r²SCAN's_distance": 2.6, "against_ZBL": "all stop the atoms closer together"}}, {"energy_eV": 30, "distance_Å": {"r²SCAN": 0.891, "LDA": 0.885, "PBE0": 0.894, "ωB97M-V": 0.896, "Hartree–Fock": 0.903, "MP2": 0.896, "CCSD(T)": 0.896, "ZBL": 1.027, "Kr–C": 1.068, "Molière": 1.161}, "formulas'_errors_in_%_of_r²SCAN's_distance": {"ZBL": 15.3, "Kr–C": 19.9, "Molière": 30.3}, "of_the_methods_but_Hartree–Fock": {"spread_in_%_of_r²SCAN's_distance": 1.3, "against_ZBL": "all stop the atoms closer together"}}, {"energy_eV": 100, "distance_Å": {"r²SCAN": 0.664, "LDA": 0.661, "PBE0": 0.665, "ωB97M-V": 0.666, "Hartree–Fock": 0.667, "MP2": 0.666, "CCSD(T)": 0.666, "ZBL": 0.723, "Kr–C": 0.752, "Molière": 0.814}, "formulas'_errors_in_%_of_r²SCAN's_distance": {"ZBL": 8.8, "Kr–C": 13.2, "Molière": 22.5}, "of_the_methods_but_Hartree–Fock": {"spread_in_%_of_r²SCAN's_distance": 0.8, "against_ZBL": "all stop the atoms closer together"}}, {"energy_eV": 300, "distance_Å": {"r²SCAN": 0.4733, "LDA": 0.4724, "PBE0": 0.4736, "ωB97M-V": 0.4741, "Hartree–Fock": 0.4733, "MP2": 0.4746, "CCSD(T)": 0.474, "ZBL": 0.4975, "Kr–C": 0.517, "Molière": 0.541}, "formulas'_errors_in_%_of_r²SCAN's_distance": {"ZBL": 5.1, "Kr–C": 9.2, "Molière": 14.2}, "of_the_methods_but_Hartree–Fock": {"spread_in_%_of_r²SCAN's_distance": 0.5, "against_ZBL": "all stop the atoms closer together"}}, {"energy_eV": 1000, "distance_Å": {"r²SCAN": 0.2945, "LDA": 0.2943, "PBE0": 0.2945, "ωB97M-V": 0.2946, "Hartree–Fock": 0.2942, "MP2": 0.2947, "CCSD(T)": 0.2945, "ZBL": 0.3077, "Kr–C": 0.316, "Molière": 0.3151}, "formulas'_errors_in_%_of_r²SCAN's_distance": {"ZBL": 4.5, "Kr–C": 7.3, "Molière": 7.0}, "of_the_methods_but_Hartree–Fock": {"spread_in_%_of_r²SCAN's_distance": 0.1, "against_ZBL": "all stop the atoms closer together"}}, {"energy_eV": 3000, "distance_Å": {"r²SCAN": 0.1791, "LDA": 0.1791, "PBE0": 0.1791, "ωB97M-V": 0.1792, "Hartree–Fock": 0.1791, "MP2": 0.1792, "CCSD(T)": 0.1791, "ZBL": 0.1811, "Kr–C": 0.1836, "Molière": 0.1795}, "formulas'_errors_in_%_of_r²SCAN's_distance": {"ZBL": 1.1, "Kr–C": 2.5, "Molière": 0.2}, "of_the_methods_but_Hartree–Fock": {"spread_in_%_of_r²SCAN's_distance": 0.1, "against_ZBL": "all stop the atoms closer together"}}]}, "momentum_transfer_cross_section": {"about": "The classical scattering integral of 1 − cos θ over the impact area, at that energy in the centre-of-mass frame, by our own quadrature. A calculated curve counts only where it's positive, so the pair's attraction is left out. The nuclear stopping is the energy that the moving atom loses to one at rest, integrated over the impact area, and so is that area times half its loss in a head-on collision. It's for the elements' mean masses, and leaves out electronic stopping.", "values": [{"energy_eV": 100, "area_Å²": {"r²SCAN": 1.69, "LDA": 1.67, "PBE0": 1.69, "ωB97M-V": 1.69, "MP2": 1.7, "CCSD(T)": 1.69, "ZBL": 2.07, "Kr–C": 2.24, "Molière": 2.66}, "formulas'_errors_in_%_of_r²SCAN's_area": {"ZBL": 22.9, "Kr–C": 33.2, "Molière": 57.8}, "nuclear_stopping": {"Be on Cu": {"energy_in_the_laboratory_eV": 114, "eV_Å²": {"r²SCAN": 41.9, "ZBL": 51.4}}, "Cu on Be": {"energy_in_the_laboratory_eV": 805, "eV_Å²": {"r²SCAN": 295.0, "ZBL": 363.0}}}}, {"energy_eV": 300, "area_Å²": {"r²SCAN": 0.914, "LDA": 0.909, "PBE0": 0.915, "ωB97M-V": 0.916, "MP2": 0.919, "CCSD(T)": 0.917, "ZBL": 1.03, "Kr–C": 1.11, "Molière": 1.27}, "formulas'_errors_in_%_of_r²SCAN's_area": {"ZBL": 12.6, "Kr–C": 21.8, "Molière": 38.7}, "nuclear_stopping": {"Be on Cu": {"energy_in_the_laboratory_eV": 343, "eV_Å²": {"r²SCAN": 68.1, "ZBL": 76.7}}, "Cu on Be": {"energy_in_the_laboratory_eV": 2415, "eV_Å²": {"r²SCAN": 480.0, "ZBL": 541.0}}}}, {"energy_eV": 1000, "area_Å²": {"r²SCAN": 0.384, "LDA": 0.383, "PBE0": 0.384, "ωB97M-V": 0.385, "MP2": 0.385, "CCSD(T)": 0.384, "ZBL": 0.422, "Kr–C": 0.451, "Molière": 0.469}, "formulas'_errors_in_%_of_r²SCAN's_area": {"ZBL": 9.8, "Kr–C": 17.3, "Molière": 22.1}, "nuclear_stopping": {"Be on Cu": {"energy_in_the_laboratory_eV": 1142, "eV_Å²": {"r²SCAN": 95.4, "ZBL": 105.0}}, "Cu on Be": {"energy_in_the_laboratory_eV": 8051, "eV_Å²": {"r²SCAN": 673.0, "ZBL": 739.0}}}}, {"energy_eV": 3000, "area_Å²": {"r²SCAN": 0.153, "LDA": 0.153, "PBE0": 0.153, "ωB97M-V": 0.153, "MP2": 0.153, "CCSD(T)": 0.153, "ZBL": 0.161, "Kr–C": 0.168, "Molière": 0.164}, "formulas'_errors_in_%_of_r²SCAN's_area": {"ZBL": 5.6, "Kr–C": 10.0, "Molière": 7.6}, "nuclear_stopping": {"Be on Cu": {"energy_in_the_laboratory_eV": 3425, "eV_Å²": {"r²SCAN": 114.0, "ZBL": 120.0}}, "Cu on Be": {"energy_in_the_laboratory_eV": 24153, "eV_Å²": {"r²SCAN": 802.0, "ZBL": 847.0}}}}]}, "electronic_states": {"about": "In r²SCAN. The screening is the energy as a share of the bare nuclei's repulsion. The spin is the excess of electrons with one spin over those with the other, or 2S. Where S² is well over S(S + 1), the determinant mixes several spin states, and its spin needn't be the true ground state's. Other methods' spins are given where their lowest configuration's differs. A dipole is positive if the second atom's end is. The next configuration's energy is over the lowest's, and is given only where one that was run lies within 1 eV. It has to differ in its numbers of σ, π, δ or φ electrons, or of doubly filled orbitals.", "values": [{"distance_Å": 0.1, "screening": 0.495, "electrons": "15 σ, 14 π, 4 δ", "spin": 3, "S²": 3.75, "highest_filled_level_eV": -5.79, "dipole_D": -0.04, "starts_tried": 9}, {"distance_Å": 0.125, "screening": 0.431, "electrons": "15 σ, 14 π, 4 δ", "spin": 3, "S²": 3.75, "highest_filled_level_eV": -5.73, "dipole_D": 0.1, "next_configuration_eV": 0.95, "starts_tried": 10}, {"distance_Å": 0.15, "screening": 0.377, "electrons": "15 σ, 14 π, 4 δ", "spin": 3, "S²": 3.75, "highest_filled_level_eV": -5.64, "dipole_D": 0.24, "next_configuration_eV": 0.77, "starts_tried": 10}, {"distance_Å": 0.2, "screening": 0.288, "electrons": "15 σ, 14 π, 4 δ", "spin": 3, "S²": 3.75, "highest_filled_level_eV": -5.42, "dipole_D": 0.32, "next_configuration_eV": 0.39, "starts_tried": 10}, {"distance_Å": 0.25, "screening": 0.22, "electrons": "15 σ, 14 π, 4 δ", "spin": 3, "S²": 3.75, "highest_filled_level_eV": -5.27, "dipole_D": 0.19, "spin_in_other_methods": {"LDA": 1, "ωB97M-V": 1, "CCSD(T)": 1}, "next_configuration_eV": 0.22, "starts_tried": 10}, {"distance_Å": 0.3, "screening": 0.172, "electrons": "15 σ, 14 π, 4 δ", "spin": 3, "S²": 3.75, "highest_filled_level_eV": -5.2, "dipole_D": -0.02, "spin_in_other_methods": {"LDA": 1, "ωB97M-V": 1, "CCSD(T)": 1}, "next_configuration_eV": 0.22, "starts_tried": 10}, {"distance_Å": 0.35, "screening": 0.137, "electrons": "15 σ, 14 π, 4 δ", "spin": 3, "S²": 3.75, "highest_filled_level_eV": -5.15, "dipole_D": -0.25, "spin_in_other_methods": {"LDA": 1, "ωB97M-V": 1, "CCSD(T)": 1}, "next_configuration_eV": 0.28, "starts_tried": 10}, {"distance_Å": 0.4, "screening": 0.112, "electrons": "15 σ, 14 π, 4 δ", "spin": 3, "S²": 3.75, "highest_filled_level_eV": -5.09, "dipole_D": -0.51, "spin_in_other_methods": {"LDA": 1, "ωB97M-V": 1}, "next_configuration_eV": 0.32, "starts_tried": 10}, {"distance_Å": 0.45, "screening": 0.0927, "electrons": "15 σ, 14 π, 4 δ", "spin": 3, "S²": 3.75, "highest_filled_level_eV": -5.01, "dipole_D": -0.81, "spin_in_other_methods": {"LDA": 1, "ωB97M-V": 1}, "next_configuration_eV": 0.34, "starts_tried": 10}, {"distance_Å": 0.5, "screening": 0.0768, "electrons": "15 σ, 14 π, 4 δ", "spin": 3, "S²": 3.75, "highest_filled_level_eV": -4.91, "dipole_D": -1.12, "spin_in_other_methods": {"LDA": 1, "ωB97M-V": 1}, "next_configuration_eV": 0.33, "starts_tried": 11}, {"distance_Å": 0.6, "screening": 0.0518, "electrons": "15 σ, 14 π, 4 δ", "spin": 3, "S²": 3.75, "highest_filled_level_eV": -4.7, "dipole_D": -1.46, "spin_in_other_methods": {"LDA": 1, "PBE0": 1, "ωB97M-V": 1, "MP2": 1, "CCSD(T)": 1}, "next_configuration_eV": 0.06, "starts_tried": 12}, {"distance_Å": 0.7, "screening": 0.0343, "electrons": "16 σ, 13 π, 4 δ", "spin": 1, "S²": 0.76, "highest_filled_level_eV": -4.11, "dipole_D": -2.23, "next_configuration_eV": 0.73, "starts_tried": 12}, {"distance_Å": 0.8, "screening": 0.0228, "electrons": "16 σ, 13 π, 4 δ", "spin": 1, "S²": 0.76, "highest_filled_level_eV": -3.79, "dipole_D": -0.99, "next_configuration_eV": 0.22, "starts_tried": 11}, {"distance_Å": 0.9, "screening": 0.0155, "electrons": "17 σ, 12 π, 4 δ", "spin": 1, "S²": 0.76, "highest_filled_level_eV": -3.82, "dipole_D": 0.19, "next_configuration_eV": 0.05, "starts_tried": 11}, {"distance_Å": 1.0, "screening": 0.0106, "electrons": "17 σ, 12 π, 4 δ", "spin": 1, "S²": 0.77, "highest_filled_level_eV": -3.9, "dipole_D": 0.34, "next_configuration_eV": 0.26, "starts_tried": 8}, {"distance_Å": 1.1, "screening": 0.00719, "electrons": "17 σ, 12 π, 4 δ", "spin": 1, "S²": 0.77, "highest_filled_level_eV": -3.98, "dipole_D": 0.46, "next_configuration_eV": 0.44, "starts_tried": 7}, {"distance_Å": 1.2, "screening": 0.0047, "electrons": "17 σ, 12 π, 4 δ", "spin": 1, "S²": 0.77, "highest_filled_level_eV": -4.04, "dipole_D": 0.57, "next_configuration_eV": 0.61, "starts_tried": 6}, {"distance_Å": 1.3, "screening": 0.0028, "electrons": "17 σ, 12 π, 4 δ", "spin": 1, "S²": 0.77, "highest_filled_level_eV": -4.1, "dipole_D": 0.66, "next_configuration_eV": 0.78, "starts_tried": 6}, {"distance_Å": 1.4, "screening": 0.00133, "electrons": "17 σ, 12 π, 4 δ", "spin": 1, "S²": 0.77, "highest_filled_level_eV": -4.16, "dipole_D": 0.73, "next_configuration_eV": 0.95, "starts_tried": 6}, {"distance_Å": 1.5, "screening": 0.000188, "electrons": "17 σ, 12 π, 4 δ", "spin": 1, "S²": 0.77, "highest_filled_level_eV": -4.22, "dipole_D": 0.77, "starts_tried": 6}, {"distance_Å": 1.6, "screening": -0.000676, "electrons": "17 σ, 12 π, 4 δ", "spin": 1, "S²": 0.77, "highest_filled_level_eV": -4.28, "dipole_D": 0.79, "starts_tried": 6}, {"distance_Å": 1.8, "screening": -0.00176, "electrons": "17 σ, 12 π, 4 δ", "spin": 1, "S²": 0.77, "highest_filled_level_eV": -4.4, "dipole_D": 0.73, "starts_tried": 10}]}, "convergence_with_the_basis": [{"distance_Å": 0.2, "r²SCAN_eV": {"double_zeta": 2410.0, "triple_zeta": 2401.8, "quadruple_zeta": 2401.1}, "triple_over_quadruple_in_%": 0.0}, {"distance_Å": 0.5, "r²SCAN_eV": {"double_zeta": 259.4, "triple_zeta": 256.6, "quadruple_zeta": 256.4}, "triple_over_quadruple_in_%": 0.1}, {"distance_Å": 0.9, "r²SCAN_eV": {"double_zeta": 29.18, "triple_zeta": 28.71, "quadruple_zeta": 28.66}, "triple_over_quadruple_in_%": 0.2}, {"distance_Å": 1.3, "r²SCAN_eV": {"double_zeta": 3.771, "triple_zeta": 3.598, "quadruple_zeta": 3.574}, "triple_over_quadruple_in_%": 0.7}], "against_VASP": {"about": "How close VASP's PAW files can come. These are other runs than those above: r²SCAN without spin and with Fermi smearing of 0.3 eV, for the pair and its atoms, so that both codes treat spin and occupations alike. The values are free energies. VASP had its PBE-made files, a cubic box of 11 Å and the stated cutoff. Its error is against PySCF with all electrons, and includes those of its frozen cores, its overlapping spheres, its cutoff and its box, and that of PySCF's basis. The box's reached 3.5% in tests with Cs, at 3 eV. VASP's error is given as a percentage only where the all-electron repulsion is over 3 eV. A null is a run that didn't converge or finish, as VASP's may not where its spheres overlap far.", "values": [{"distance_Å": 0.6, "all_electrons_eV": 144.1, "VASP_eV": {"Be and Cu at 400 eV": 92.23, "Be_sv and Cu_pv at 400 eV": 235.8, "Be_sv_GW and Cu_sv_GW at 900 eV": 206.4}, "error_in_%": {"Be and Cu at 400 eV": -36.0, "Be_sv and Cu_pv at 400 eV": 63.5, "Be_sv_GW and Cu_sv_GW at 900 eV": 43.2}}, {"distance_Å": 0.7, "all_electrons_eV": 81.69, "VASP_eV": {"Be and Cu at 400 eV": 56.28, "Be_sv and Cu_pv at 400 eV": 129.3, "Be_sv_GW and Cu_sv_GW at 900 eV": 108.3}, "error_in_%": {"Be and Cu at 400 eV": -31.1, "Be_sv and Cu_pv at 400 eV": 58.3, "Be_sv_GW and Cu_sv_GW at 900 eV": 32.5}}, {"distance_Å": 0.8, "all_electrons_eV": 47.44, "VASP_eV": {"Be and Cu at 400 eV": 35.92, "Be_sv and Cu_pv at 400 eV": 64.63, "Be_sv_GW and Cu_sv_GW at 900 eV": 58.05}, "error_in_%": {"Be and Cu at 400 eV": -24.3, "Be_sv and Cu_pv at 400 eV": 36.3, "Be_sv_GW and Cu_sv_GW at 900 eV": 22.4}}, {"distance_Å": 0.9, "all_electrons_eV": 28.47, "VASP_eV": {"Be and Cu at 400 eV": 23.84, "Be_sv and Cu_pv at 400 eV": 32.73, "Be_sv_GW and Cu_sv_GW at 900 eV": 32.3}, "error_in_%": {"Be and Cu at 400 eV": -16.3, "Be_sv and Cu_pv at 400 eV": 15.0, "Be_sv_GW and Cu_sv_GW at 900 eV": 13.5}}, {"distance_Å": 1.0, "all_electrons_eV": 17.56, "VASP_eV": {"Be and Cu at 400 eV": 16.19, "Be_sv and Cu_pv at 400 eV": 18.26, "Be_sv_GW and Cu_sv_GW at 900 eV": 18.9}, "error_in_%": {"Be and Cu at 400 eV": -7.8, "Be_sv and Cu_pv at 400 eV": 4.0, "Be_sv_GW and Cu_sv_GW at 900 eV": 7.7}}, {"distance_Å": 1.1, "all_electrons_eV": 10.9, "VASP_eV": {"Be and Cu at 400 eV": 10.87, "Be_sv and Cu_pv at 400 eV": 11.23, "Be_sv_GW and Cu_sv_GW at 900 eV": 11.45}, "error_in_%": {"Be and Cu at 400 eV": -0.3, "Be_sv and Cu_pv at 400 eV": 3.1, "Be_sv_GW and Cu_sv_GW at 900 eV": 5.0}}, {"distance_Å": 1.2, "all_electrons_eV": 6.603, "VASP_eV": {"Be and Cu at 400 eV": 6.903, "Be_sv and Cu_pv at 400 eV": 7.034, "Be_sv_GW and Cu_sv_GW at 900 eV": 6.854}, "error_in_%": {"Be and Cu at 400 eV": 4.5, "Be_sv and Cu_pv at 400 eV": 6.5, "Be_sv_GW and Cu_sv_GW at 900 eV": 3.8}}, {"distance_Å": 1.3, "all_electrons_eV": 3.717, "VASP_eV": {"Be and Cu at 400 eV": 3.978, "Be_sv and Cu_pv at 400 eV": 4.096, "Be_sv_GW and Cu_sv_GW at 900 eV": 3.83}, "error_in_%": {"Be and Cu at 400 eV": 7.0, "Be_sv and Cu_pv at 400 eV": 10.2, "Be_sv_GW and Cu_sv_GW at 900 eV": 3.0}}, {"distance_Å": 1.4, "all_electrons_eV": 1.746, "VASP_eV": {"Be and Cu at 400 eV": 1.895, "Be_sv and Cu_pv at 400 eV": 1.959, "Be_sv_GW and Cu_sv_GW at 900 eV": 1.798}}, {"distance_Å": 1.5, "all_electrons_eV": 0.403, "VASP_eV": {"Be and Cu at 400 eV": 0.478, "Be_sv and Cu_pv at 400 eV": 0.498, "Be_sv_GW and Cu_sv_GW at 900 eV": 0.429}}, {"distance_Å": 1.6, "all_electrons_eV": -0.493, "VASP_eV": {"Be and Cu at 400 eV": -0.458, "Be_sv and Cu_pv at 400 eV": -0.459, "Be_sv_GW and Cu_sv_GW at 900 eV": -0.481}}, {"distance_Å": 1.8, "all_electrons_eV": -1.412, "VASP_eV": {"Be and Cu at 400 eV": -1.403, "Be_sv and Cu_pv at 400 eV": -1.41, "Be_sv_GW and Cu_sv_GW at 900 eV": -1.407}}]}, "run_times": ["a free atom's levels in PySCF, in r²SCAN and then Hartree–Fock, to choose its frozen core, 2 runs (1 atoms): 2 to 3 s each on 16 vCPUs (AMD EPYC).", "all-electron runs of a free atom in PySCF: a search of its configurations in r²SCAN, and then LDA, PBE0, ωB97M-V, Hartree–Fock, MP2 and CCSD(T), 2 runs (1 atoms): 8 to 70 s each on 16 vCPUs (AMD EPYC).", "all-electron runs of the pair at each distance in PySCF: a search of its configurations in r²SCAN, and then LDA, PBE0, ωB97M-V, Hartree–Fock, MP2 and CCSD(T) (2 atoms): 3,107 s on 16 vCPUs (Intel Xeon).", "a search of the pair's configurations, in all-electron Hartree–Fock in PySCF (2 atoms): 147 s on 16 vCPUs (AMD EPYC).", "all-electron runs of a free atom in PySCF, from each high-spin filling of its s and d orbitals: r²SCAN, LDA, PBE0, ωB97M-V, Hartree–Fock, MP2 and CCSD(T) (1 atoms): 85 s on 16 vCPUs (AMD EPYC).", "all-electron r²SCAN single points without spin in PySCF, of the pair and its atoms (2 atoms): 41 s on 16 vCPUs (AMD EPYC)."]}